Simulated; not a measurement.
{"formula": "LaZnPO", "space_group": "P4/nmm", "property": "Seebeck coefficient against doping and temperature", "of": {"carriers": "electrons"}, "method": {"name": "Boltzmann equation at a constant relaxation time, on r²SCAN's bands with spin–orbit coupling", "program": "The DFT code and BoltzTraP2 26.3.1", "known_error": "In our tests on 18 doped crystals with gaps under 1 eV in r²SCAN, it missed 76 measured coefficients by 24 μV/K in the median, and nine in ten by under 100. Our checks add no k-points between the lines that a note describes, so a value can occasionally be off by several times what they show, above all where many bands cross near an edge, as in a supercell."}, "notes": ["Each mass is that of one parabolic band with as many electrons and the same conductivity or Seebeck coefficient. Those are of the electrons alone, and count the undoped crystal's own among them.", "The values without an axis are for grains of all orientations side by side.", "While one sign of carrier conducts, the coefficient depends on how the relaxation time changes with energy, and not on its length. The second set of values has scattering in proportion to the density of states, which in doped crystals missed measurements by more, nearly always falling short, and sometimes had the wrong sign.", "The highest power factor is sought among the dopings of 10¹⁷ to 10²¹ per cm³ that give the coefficient the carriers' own sign, and leave the Fermi level within 0.5 eV of the gap.", "Doping only moves the Fermi level in the static crystal's bands, which is crude at 10²¹ per cm³. Phonon drag and polarons are left out, and whether the crystal can be so doped or so heated isn't calculated."], "caution": "Some of these results are doubtful; see the notes after them.", "structure": {"origin_choice": 2, "cell": {"a": 4.028, "c": 8.94}, "sites": [["La", "2c", 0.25, 0.25, 0.3608], ["Zn", "2a", 0.75, 0.25, 0], ["P", "2c", 0.25, 0.25, 0.8388], ["O", "2b", 0.75, 0.25, 0.5]], "relaxed_in": "r²SCAN", "starting_structure": "a calculated one from the Materials Project"}, "values": {"net_doping_per_cm3": [1e+18, 1e+19, 1e+20, 1e+21], "seebeck_coefficient_microvolt_per_K": {"300 K": [-357, -172, -53, null], "600 K": [-450, -257, -99, null], "900 K": [-461, -311, -136, null]}, "seebeck_coefficient_with_scattering_by_density_of_states_microvolt_per_K": {"300 K": [-309, -129, -22, null], "600 K": [-395, -203, -55, null], "900 K": [-437, -252, -86, null]}, "seebeck_coefficient_by_axis_microvolt_per_K": {"a": {"300 K": [-357, -172, -54, null], "600 K": [-452, -259, -101, null], "900 K": [-462, -313, -139, null]}, "c": {"300 K": [-355, -169, -34, null], "600 K": [-436, -241, -67, null], "900 K": [-443, -281, -96, null]}}, "conductivity_over_relaxation_time_1e18_per_ohm_m_s": {"300 K": [0.1, 1.0, 8.7, null], "600 K": [0.095, 0.94, 8.4, null], "900 K": [0.098, 0.88, 7.9, null]}, "conductivity_over_relaxation_time_by_axis_1e18_per_ohm_m_s": {"a": {"300 K": [0.14, 1.4, 12, null], "600 K": [0.13, 1.3, 12, null], "900 K": [0.14, 1.2, 11, null]}, "c": {"300 K": [0.024, 0.24, 1.8, null], "600 K": [0.021, 0.21, 1.5, null], "900 K": [0.02, 0.18, 1.3, null]}}, "undoped_seebeck_coefficient_microvolt_per_K": {"600 K": -298, "900 K": -200}, "undoped_seebeck_coefficient_with_scattering_by_density_of_states_microvolt_per_K": {"600 K": -727, "900 K": -498}, "undoped_seebeck_coefficient_by_axis_microvolt_per_K": {"a": {"600 K": -291, "900 K": -196}, "c": {"600 K": -382, "900 K": -261}}, "undoped_conductivity_over_relaxation_time_1e18_per_ohm_m_s": {"600 K": 0.0011, "900 K": 0.035}, "undoped_conductivity_over_relaxation_time_by_axis_1e18_per_ohm_m_s": {"a": {"600 K": 0.0015, "900 K": 0.05}, "c": {"600 K": 0.00023, "900 K": 0.0067}}, "undoped_carriers_of_each_sign_per_cm3": {"600 K": 8000000000000000.0, "900 K": 2.8e+17}, "fermi_level_above_the_conduction_band_bottom_eV": {"300 K": [-0.04, 0.03, 0.2, null], "600 K": [-0.14, -0.01, 0.19, null], "900 K": [-0.26, -0.08, 0.16, null]}, "conductivity_mass_in_electron_masses": {"300 K": [0.28, 0.28, 0.32, null], "600 K": [0.3, 0.3, 0.34, null], "900 K": [0.32, 0.32, 0.35, null]}, "seebeck_mass_in_electron_masses": {"300 K": [0.35, 0.35, 0.38, null], "600 K": [0.36, 0.36, 0.38, null], "900 K": [0.37, 0.37, 0.38, null]}, "highest_power_factor_over_relaxation_time_1e10_W_per_m_K2_s": {"300 K": 3.1, "600 K": 8.6, "900 K": 15}, "doping_at_that_power_factor_per_cm3": {"300 K": 2e+19, "600 K": 5e+19, "900 K": 9e+19}, "seebeck_coefficient_at_that_power_factor_microvolt_per_K": {"300 K": -130, "600 K": -136, "900 K": -144}, "gap_of_these_bands_eV": 0.88}, "ground_state": {"method": "r²SCAN", "program": "dft", "energy_above_hull_meV_per_atom": 0, "magnetic_order": "none"}, "notes_on_the_results": {"notes": ["The undoped crystal's own electrons and holes change the coefficient by 10 μV/K or more up to 10¹⁸ per cm³ at 900 K, and the second set's often at heavier doping and lower temperature too. Those values hang on the gap, and on giving electrons and holes the same relaxation time. r²SCAN usually makes a gap too narrow. HSE06 gives these bands a gap of 1.40 eV.", "The bands have a gap of 0.88 eV, against a gap of 0.91 eV without spin–orbit coupling. r²SCAN puts empty f bands too low and filled ones too high, so these results would be unreliable if the narrow f bands of La lay near a band edge, which this calculation doesn't tell.", "Within 0.3 eV of their bottom, the conduction bands have minima at Γ (one valley).", "The sums count the calculated bands' states within 1.2 eV of the band edges, with BoltzTraP2's limit on the Fermi function's argument (fd._FD_XMAX) set to 60. For the second set, our script finds the mean squared velocity at each energy in bins of 0.005 meV, on up to eight randomly shifted k-meshes.", "BoltzTraP2 interpolated the bands from 291 k-points that symmetry leaves distinct, and misses further points near the edges by about 1 meV. The crystal's lattice planes lie up to 8.9 Å apart, so each k-point near a band edge was put on a line of 12 across the zone, at right angles to those planes. As a check, the sums were repeated with lines of half as many, and with a Fourier series that is smoother from one line to the next, each time with other random shifts. That changes the given tables of Seebeck coefficients and conductivities by 1% or less, with a coefficient's size taken as at least 86 μV/K and at most 500.", "The undoped values hang on the gap, and the coefficient above all on the assumption that electrons and holes have the same relaxation time. At 600 K they hold only for a perfect crystal, since a real one's defects can outnumber so few carriers. At 300 K so few carriers cross the gap that they aren't given.", "A null Seebeck coefficient at one doping is where the Fermi level would lie over 0.5 eV beyond the gap, which wasn't calculated.", "The remaining notes are on the crystal's structure and ground state.", "At its size, the gap in r²SCAN is typically 20 to 40% too narrow, by our tests, and can be under half the real one."]}, "run_times": {"this_property": ["r²SCAN+SOC single point with band energies, 3 runs (8 atoms, 128 k-points): from 13 s (bands at 40 k-points) to 13 s (bands at 78 k-points) on 16 vCPUs (AMD EPYC), summing to 39 s.", "r²SCAN+SOC single point with band energies (8 atoms, 128 k-points, bands at 142 k-points): 2.3 min on 4 vCPUs (Intel Xeon).", "BoltzTraP2, band interpolation and Boltzmann transport, 3 runs (8 atoms, 6 bands): from 8 s to 8 s (both of those: 291 irreducible k-points) on 4 vCPUs (AMD EPYC), summing to 24 s.", "BoltzTraP2, band interpolation and search for valleys (8 atoms, 6 bands, 155 irreducible k-points): 2 s on 4 vCPUs (Intel Xeon).", "Together these used 21 vCPU-minutes."]}}